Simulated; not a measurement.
{"formula": "WPd2Cu", "space_group": "P4/mmm", "property": "plasma frequency and Fermi velocity", "method": {"name": "r²SCAN", "program": "The DFT code and BoltzTraP2 26.3.1", "known_error": "In our tests on 28 metals, its plasma frequencies missed the measured ones by 13% in the median and were mostly too high, most of all in the magnets Fe and FeSn, at 1.7 and 2.6 times the measured."}, "notes": ["BoltzTraP2 interpolated the bands from 315 irreducible k-points. The sums over the Fermi surface are at 300 K, without spin–orbit coupling. The plasma frequency is Drude's, unscreened. All electrons are taken to have one mean free path λ, which isn't calculated. Correlations that make electrons heavier are left out."], "structure": {"cell": {"a": 2.751, "c": 7.476}, "sites": [["W", "1a", 0, 0, 0], ["Pd", "2h", 0.5, 0.5, 0.2601], ["Cu", "1b", 0, 0, 0.5]], "relaxed_in": "r²SCAN", "starting_structure": "a calculated one from the Alexandria database"}, "values": {"plasma_frequency_eV": 6.05, "rms_fermi_velocity_1e5_m_per_s": 6.58, "resistivity_times_mean_free_path_1e-16_ohm_m2": 9.61, "lowest_plasma_frequency_eV": 5.61, "highest_plasma_frequency_eV": 6.25, "resistivity_times_mean_free_path_along_best_axis_1e-16_ohm_m2": 9.01, "resistivity_times_mean_free_path_along_worst_axis_1e-16_ohm_m2": 11.1}, "ground_state": {"method": "r²SCAN", "program": "dft", "energy_above_hull_meV_per_atom": 60, "magnetic_order": "none"}, "notes_on_the_results": {"notes": ["The plasma frequency is 6.25 eV in the ab plane and 5.61 along c, with a root mean square of 6.05. On their own k-mesh, these sums have 0.46 states per eV and atom at the Fermi level.", "The resistivity times λ is 9.01 × 10⁻¹⁶ Ω m² in the ab plane and 11.1 along c, with a harmonic mean of 9.61."]}, "run_times": {"this_property": ["r²SCAN single point with band energies, 3 runs (4 atoms, 768 k-points): from 8 s (bands at 140 k-points) to 14 s (bands at 320 k-points) on 4 vCPUs (AMD EPYC), summing to 32 s.", "BoltzTraP2, band interpolation and Boltzmann transport, 2 runs (4 atoms, 7 bands): 20 s (315 irreducible k-points) and 25 s (140 irreducible k-points) on 4 vCPUs (AMD EPYC).", "Together these used 5.1 vCPU-minutes."]}}